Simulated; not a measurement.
{"formula": "Mn5O9F", "space_group": "P1", "property": "magnetic ground state among collinear orders", "method": {"name": "r²SCAN+U+rVV10 (U = 1.7 eV on Mn)", "program": "dft", "known_error": "On oxides and halides with a U in our tests, it told rightly whether a magnet has a net moment or is an antiferromagnet in 158 of 184, missed measured ordered moments by 0.3 μB on average, and gave an order to 10 of 11 that really have none. Its competing phases and elements may have used any of our builds. Put on one zero, their energies agreed within 0.13 meV per atom in nine of ten, but about one magnetic run in fifty ended in another state."}, "notes": ["The moments are spins alone, and a site's is that within a sphere whose radius is about 0.4 of its atom's shortest bond.", "A label such as Mn1 counts that element's sites, in the structure's order.", "In our tests on oxides, the gap in r²SCAN with a U missed measured ones by 0.5 eV on average, and was about as often too wide as too narrow."], "caution": "Some of these results are doubtful; see the notes after them.", "structure": {"cell": {"a": 4.676, "b": 5.007, "c": 7.682, "alpha": 71.97, "beta": 70.06, "gamma": 79.68}, "sites": [["Mn", "1a", 0, 0, 0], ["Mn", "1a", 0.0001, 0.415, 0.2083], ["Mn", "1a", 0.978, 0.7953, 0.4211], ["Mn", "1a", 0.9912, 0.1969, 0.6113], ["Mn", "1a", 0.9964, 0.5902, 0.8116], ["O", "1a", 0.2009, 0.8408, 0.5757], ["O", "1a", 0.2033, 0.4463, 0.3755], ["O", "1a", 0.2137, 0.243, 0.767], ["O", "1a", 0.216, 0.655, 0.9678], ["O", "1a", 0.7642, 0.5153, 0.6809], ["O", "1a", 0.7825, 0.942, 0.8567], ["O", "1a", 0.7891, 0.1598, 0.4416], ["O", "1a", 0.7928, 0.3446, 0.0533], ["O", "1a", 0.7916, 0.7558, 0.2417], ["F", "1a", 0.2488, 0.0773, 0.1399]], "relaxed_in": "r²SCAN+U+rVV10 (U = 1.7 eV on Mn)", "starting_structure": "a calculated one from the Materials Project"}, "values": {"magnetic_order": "ferromagnetic", "kind_of_order_is_decided_in_this_method": false, "net_moment_μB_per_formula_unit": 16.0, "magnetisation_T": 1.16, "site_moments_μB": {"Mn1": 2.68, "Mn2": 2.71, "Mn3": 3.32, "Mn4": 2.7, "Mn5": 2.68, "O1": -0.04, "O2": -0.06, "O3": -0.07, "O4": -0.05, "O5": 0.04, "O6": -0.09, "O7": -0.05, "O8": -0.04, "O9": -0.07, "F": 0.04}, "list_of_orders": [{"order": "parallel spins", "energy_meV_per_magnetic_atom": 0}, {"order": "spins opposed in none of the Mn2–Mn3 pairs at 2.84 Å, none of the Mn3–Mn4 pairs at 2.85 Å and all at 4.62 Å", "energy_meV_per_magnetic_atom": 0.5}, {"order": "spins opposed in all of the Mn2–Mn3 pairs at 2.84 Å, all of the Mn3–Mn4 pairs at 2.85 Å and none at 4.62 Å", "energy_meV_per_magnetic_atom": 1.0}]}, "ground_state": {"method": "r²SCAN+U+rVV10", "program": "dft", "energy_above_hull_meV_per_atom": 124}, "notes_on_the_results": {"notes": ["By their coarse meshes of k-points, the list's energies can be several meV off.", "The magnetic order is undecided, since the lowest states are too close to rank with confidence. One of them has opposed spins and no net moment, and the values are for another.", "No state is clearly lower than this one, of those found from 49 collinear starts. The list's distances and energies, per Mn, are from rougher runs with fewer k-points, on the structure relaxed from parallel spins. With the two compared states relaxed and with the full k-points, the best other state (spins opposed in all of the Mn2–Mn3 pairs at 2.84 Å, all of Mn3–Mn4 at 2.85 Å and none at 4.62 Å) lies 0.1 meV per Mn lower. That is so slight that parallel spins are shown by convention. The gap depends on the order: in r²SCAN+U+rVV10 and on the same k-points, another state, with opposed spins and no net moment, has a gap that is 0.28 eV wider. The list leaves out further states, from +1.2 up.", "The electrons with a U may settle in several states, and this is the lowest that a search found in this cell."]}}